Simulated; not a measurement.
{"formula": "PbB2O3F2", "space_group": "P31m", "property": "spontaneous polarisation and its reversal", "method": {"name": "r²SCAN, by the Berry phase along a path from a relaxed non-polar structure, at 0 K", "program": "The DFT code, with our own scripts for that structure, the path, the branch and the barrier", "known_error": "No measurement tests this route's polarisation, but those of 22 ferroelectric phases were typically 28% from the measured ones in our tests."}, "notes": ["The polarisation by this route is the change from the reference, a non-polar structure halfway to the reversed crystal, on the one branch that the Berry phase follows over 7 points of a path from there to the crystal, which are interpolated and not relaxed. It is the charge that this route carries, and one that moves other atoms, or turns whole molecules, can give another size or the opposite sign.", "The reference was relaxed with its symmetry held, and is given with its own axes, origin and order of sites.", "The shifts of the crystal's sites run from the reference to the crystal, and are measured from the mean of the F atoms.", "The reference is the top of the path. Another route could be easier.", "The ideal field comes from the path's steepest slope of the energy against the polarisation, with the whole crystal turning over at once. Real crystals switch at far lower fields, by moving the walls between domains, if they don't break down first.", "References were sought only in the crystal's primitive cell. An antipolar order that needs a larger cell wasn't tried, and could lie far lower, even below the crystal.", "Where a cation has a lone pair, as Pb, Bi and Sn can, r²SCAN can greatly overstate the polar distortion, as it did in PbTiO₃ and Sn₂P₂S₆.", "The values leave out spin–orbit coupling.", "The remaining notes are on the crystal's structure and ground state.", "The gap in r²SCAN is typically 20 to 30% too narrow, by our tests.", "With spin–orbit coupling a gap in r²SCAN is usually too narrow, so it needn't be nearer the real one than the gap without."], "caution": "Some of these results are doubtful; see the notes after them.", "structure": {"cell": {"a": 4.527, "c": 4.716}, "sites": [["Pb", "1a", 0, 0, 0], ["B", "2b", "1/3", "2/3", 0.4364], ["O", "3c", 0.3998, 0, 0.3381], ["F", "2b", "1/3", "2/3", 0.7451]], "relaxed_in": "r²SCAN", "starting_structure": "a calculated one from the Open Quantum Materials Database"}, "values": {"spontaneous_polarisation_μC_per_cm2": null, "switching_barrier_upper_bound_meV_per_atom": 127, "polar_well_depth_upper_bound_meV_per_atom": 127, "ideal_switching_field_upper_bound_MV_per_cm": 39.3, "polarisation_by_this_route_μC_per_cm2": 113, "its_components_along_the_axes_μC_per_cm2": {"c": 113}, "quanta_between_branches_μC_per_cm2": {"c": 90.3}, "shifts_along_the_polarisation_Å": {"Pb": 1.2, "B": 0.9, "O": 0.44, "F": 0.0}, "reference_band_gap_eV": 4.86, "reference_energy_above_the_crystal_meV_per_atom": 127, "reference_structure": {"space_group": "P-62m", "cell": {"a": 4.406, "c": 5.03}, "sites": [["Pb", "1a", 0, 0, 0], ["B", "2d", "1/3", "2/3", 0.5], ["O", "3g", 0.379, 0, 0.5], ["F", "2c", "1/3", "2/3", 0]]}}, "ground_state": {"method": "r²SCAN", "program": "dft", "energy_above_hull_meV_per_atom": 0, "magnetic_order": "none"}, "notes_on_the_results": {"notes": ["The polarisation is given as this route's and not as the crystal's, since the route breaks covalent bonds of B and F, and so doesn't show that a field could reverse the crystal.", "The path has a gap at every point that was calculated.", "Another reference, in space group P6/mmm, lies 290 meV per atom above the crystal. Its unrelaxed path's barrier is 290 meV per atom. It gives the same polarisation.", "The search went on to far references, which take a large shear, or a shift of over 1.2 Å for some atom or 0.56 Å as a root mean square. Their paths' values are printed only for comparison, since a real crystal may well not switch by so long a route.", "A far one, in space group Cmmm, lies 1210 meV per atom above the crystal. Its unrelaxed path's barrier is 1210 meV per atom, and it carries 113 μC/cm²."]}, "run_times": {"this_property": ["r²SCAN relaxation, 7 runs (8 atoms): from 4 s (5×5×5 k-mesh, 2 steps) to 17 s (648 k-points, 2 steps) on 4 vCPUs, summing to 73 s.", "r²SCAN relaxation (8 atoms, 448 k-points, 6 steps): 13 s on 16 vCPUs (Intel Xeon).", "r²SCAN single point with band energies, 6 runs (8 atoms): from 4 s (5×5×5 k-mesh, bands at 19 k-points) to 7 s (5×5×5 k-mesh, bands at 4 k-points) on 4 vCPUs, summing to 32 s.", "r²SCAN single point with Berry-phase polarisation, 23 runs (8 atoms): from 5 s (6×6×6 k-mesh) to 22 s (448 k-points) on 4 vCPUs, summing to 3.6 min.", "Together these used 25 vCPU-minutes."]}}